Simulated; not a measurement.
{"film": "amorphous In–Ga–Zn oxide (In:Ga:Zn = 1:2:1)", "defect": "an added H₂ molecule", "series": "H₂ molecules in amorphous In–Ga–Zn oxide (In:Ga:Zn = 1:2:1), from site to site", "method": "Plane-wave PAW DFT in our DFT code, at the one k-point (¼, ¼, ¼) and at the film's own fixed lattice. r²SCAN found the structures, with the middle of a smooth cutoff at 330 eV in the searches and then at 540 eV. HSE06, DD-PBE0 and HISS are single points at those structures, at 510 eV. DD-PBE0 has 1/ε∞ = 0.287 of exact exchange, by the film's calculated ε∞, and HISS is a double range-separated hybrid. An even number of electrons was relaxed without spin, and then tested for a lower magnetic state in r²SCAN, but in the hybrids only at saddles with a narrow gap. \"HSE06, relaxed\" is no single point, but has each structure converged again in HSE06. At each charge DFT relaxed starting structures about the site, and for a full shell that stayed there a learned potential proposed more. The lowest form at the site was taken, which needn't be the lowest in the cell. Where hops were searched, it then settled, step by step, into any lower minimum that it reaches with its electrons kept, either over less than 0.2 eV or, if that minimum is no hop away, by a way no higher than its lowest hop. Values are for the settled form unless they say otherwise. Only intact H₂ was searched, and a split pair may lie lower. Its turning is treated as a harmonic vibration, which is crude in a wide void. A formation energy has the Fermi level at the conduction edge, counts O from ½O₂ and H from ½H₂ at rest, and has Kumagai and Oba's correction for a charge's images. A level (q/q′) is the Fermi level at which those charges tie. Levels are counted from the same method's conduction edge in the perfect cell, with its atoms at rest, so a negative one is in the gap and a positive one in the band. That edge is at Γ, from a 2×2×2 mesh. Electrons that spread over more than a quarter of the atoms are the band's, and give no value. Atoms' shares and charges, lengths and harmonic wavenumbers are r²SCAN's. A free energy adds the ideal gas and three modes for each atom that comes or goes, and no other change in the film's vibrations or edges. To see whether the glass itself had relaxed, each full shell's form was undone, with any missing O put back in the best of up to 25 holes. A form one hop away wasn't, and may include such a gain. It's the end of one of the lowest few hops, and others may end lower. In, Ga and Zn count as bonded to O within 2.65, 2.35 and 2.5 Å, and to H within 2.45, 2.2 and 2.25. A bond to O is broken or made if it passes that by 0.15 Å on both sides. Coordinates are in Å from the O, the vacant site, the H or the middle of two H.", "film's_making": "The film is modelled by 8 cubic, periodic and stoichiometric cells of 171 atoms, with no surface and no hydrogen of their own. A learned potential cooled each from a melt, at 10 K/ps from 1,900 to 700 K, at no pressure. r²SCAN relaxed the cells to zero pressure, though a cube keeps a shear stress of about 1 GPa, and aged them: it put a vacancy (neutral, and +2) or a proton at each O, or a hydride beside each metal atom, relaxed, undid that and relaxed again, and kept any form that was over 0.04 eV lower with no O–O or metal–metal bond. A wider search can still find lower ones. A sputtered or ALD film isn't made so, and its structure may differ.", "known_errors": "At 34 sites r²SCAN's search was repeated with twice the effort and another seed. Of their 60 forms, 49 kept their energy within 0.05 eV. Seven came out lower, by up to 0.4 eV (about 30% of r²SCAN's gap), and four higher, by up to 0.75. Forms in five compositions were relaxed again in cells eight times as large, in r²SCAN at the lower cutoff and with no new search. Some bare vacancies then gave their electrons to the band, and fell by 0.4 to 1.5 eV (30% of r²SCAN's gap or more), so the small cell can hold forms that a film wouldn't. They were all three neutral ones whose filled level lay within 0.3 eV of the conduction edge, three of 13 from there to 0.7, and seven of nine at +1 within 0.6, but none of 13 deeper forms. With electrons kept at the defect, 39 levels moved by 0.05 eV (root mean square; 4% of that gap), and 81 formation energies by 0.06, but 20 others, in which more than five atoms move over 0.5 Å, by 0.18 (15%). At the same structures, 16 r²SCAN levels differed in VASP by 0.04 eV, and 40 formation energies by 0.07 (root mean squares; 3 and 5% of the gap). From each method's conduction edge, 29 levels lay on average 0.57 eV higher in r²SCAN than in the RPA with G₀W₀'s edge, and 0.40 higher in HSE06 (19 and 14% of G₀W₀'s gap). DD-PBE0's and HISS's differed from the RPA's by 2 and 5% of it (root mean squares), though their gaps are 17% wider.", "lab_check": "We found no measured energy of H₂ in such a film, so that is unchecked. In crystalline ZnO, r²SCAN's harmonic H–H stretch was 1.4% under the one that measured lines imply.", "cell": {"atoms": "In18 Ga36 Zn18 O99", "side_Å": 12.93, "film's_density_g/cm³": 5.66}, "site": "cell 8, site 106, an O that was chosen beside its cell's widest void", "cell's_gap_eV": {"r²SCAN": 1.71, "HSE06": 2.87, "DD-PBE0": 3.94, "HISS": 3.82, "HSE06, relaxed": 2.92}, "charges": [{"charge": "0", "starting_structures": "33, of which 4 went to another place or bonding", "hydrogen_is": "H₂", "hydrogen": [{"nearest_O_Å": 2.523, "other_H_Å": 0.747, "Bader_charge_e": -0.04}, {"nearest_O_Å": 2.604, "other_H_Å": 0.747, "Bader_charge_e": 0.04}], "from_the_chosen_site_Å": 2.64, "film's_change": {"furthest_move": "O by 0.08 Å"}, "atoms_within_3.5_Å_xyz": "H 0.20 0.19 -0.26; H -0.20 -0.19 0.26; O -2.02 -1.34 -1.27; O 1.06 -0.93 -2.35; O 1.31 -0.52 2.36; Ga 2.50 -0.56 0.98; O 0.78 2.27 1.48; Ga -0.48 -1.92 -2.03; O -1.34 -2.26 1.37; O 3.02 1.00 0.06; O -2.50 1.75 -1.21; Ga 0.89 1.19 2.95; Ga -0.99 2.60 -1.79; O 0.88 2.76 -1.62; Zn 1.95 2.72 0.01", "H's_wavenumbers_cm⁻¹": [4318, 531, 438, 422, 200, 194], "formation_energy_eV": {"r²SCAN": 0.04, "HSE06": 0.13, "DD-PBE0": 0.12, "HISS": 0.09, "HSE06, relaxed": 0.14}, "a_lower_form_one_hop_away": {"hop": "from H₂ to one H on metal and a hydroxyl", "barrier_in_r²SCAN_eV": 0.52, "formation_energy_eV": {"r²SCAN": -0.06, "HSE06": 0.02, "DD-PBE0": 0.0, "HISS": 0.02, "HSE06, relaxed": 0.02}}, "to_add_for_a_free_energy_eV": {"for its H, against 0.05 bar of H₂": {"100 °C": 0.56, "250 °C": 0.75, "400 °C": 0.94}}}], "note_on_the_runs": "A run of rough relaxations has up to four, with the time of all and the steps of the longest.", "run_times": ["rough r²SCAN relaxations of a search, in our DFT code, 11 runs (171 to 173 atoms): 32 to 434 s each on 8 vCPUs (AMD EPYC).", "relaxations with a learned potential, and not DFT (173 atoms): 7 s on one shared H100.", "r²SCAN relaxation and single point, in our DFT code, 2 runs (171 to 173 atoms): 171 to 278 s each on 8 vCPUs (AMD EPYC).", "single points in HSE06, DD-PBE0, HISS, with the search for lower states, in our DFT code, 2 runs (171 to 173 atoms): 49 to 65 s each on one H200.", "HSE06 relaxation and single point, in our DFT code, 2 runs (171 to 173 atoms): 24 to 27 s each on one H200.", "r²SCAN force constants by finite differences, in our DFT code (173 atoms): 531 s on 8 vCPUs (AMD EPYC).", "the molecule H₂ in each method, in our DFT code (2 atoms): 43 s on one H200.", "single points in r²SCAN, HSE06, DD-PBE0, HISS, with the search for lower states, in our DFT code (171 atoms): 123 s on one H200.", "single points in HSE06, with the search for lower states, in our DFT code (171 atoms): 39 s on one H200."]}